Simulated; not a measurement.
{"formula": "Na2RaFeV2O8", "space_group": "C2/m", "property": "Bader charges", "method": {"name": "r²SCAN+U (U = 2.5 eV on Fe and 1 eV on V), with Bader's analysis of the density", "program": "our DFT code", "known_error": "In our tests on over 100 crystals, our DFT code's and VASP's mean charges of an element differed by 0.01 e in the median, and by about 0.3 e at most, in perchlorates, where our DFT code's match a calculation with all the electrons."}, "notes": ["Sites are numbered by element in the order of the structure's list, and are given only where an element's atoms differ by 0.05 e or more.", "A Bader charge is not an oxidation state: in a salt it's usually smaller, and in an alloy it also counts how the atoms share the space.", "Our own script averages the atoms' charges, and gives any maximum of the density on a bond between two like atoms of a non-metal or metalloid to those atoms.", "The values leave out spin–orbit coupling.", "The remaining notes are on the crystal's structure and ground state.", "Nearly all the compounds of Ra from which the hull is built are copies of like elements' compounds, so a missing competing phase is likelier than usual.", "In our tests on oxides, the gap in r²SCAN with a U missed measured ones by 0.5 eV on average, and was about as often too wide as too narrow.", "r²SCAN+U can choose the wrong magnetic order, or give one to a crystal that really has none.", "With a U, an order of the d orbitals can distort a crystal far more than it really does."], "caution": "The crystal's structure or ground state is in some doubt; see the notes after the results.", "values": {"mean_charges_e": {"Na": 0.9, "Ra": 1.67, "Fe": 1.57, "V": 2.23, "O": -1.19}, "charges_of_unlike_sites_e": {"O1": -1.2, "O2": -1.14, "O3": -1.21}, "mean_basin_volumes_Å3": {"Na": 9.3, "Ra": 26.2, "Fe": 9.1, "V": 7.4, "O": 16.0}}, "structure": {"cell": {"a": 9.825, "b": 5.595, "c": 7.167, "beta": 90.02}, "sites": [["Na", "4i", 0.3363, 0, 0.6674], ["Ra", "2a", 0, 0, 0], ["Fe", "2c", 0, 0, 0.5], ["V", "4i", 0.333, 0, 0.2337], ["O", "4i", 0.1701, 0, 0.3179], ["O", "4i", 0.3349, 0, 0.9973], ["O", "8j", 0.0856, 0.2528, 0.6784]], "relaxed_in": "r²SCAN+U (U = 2.5 eV on Fe and 1 eV on V)", "starting_structure": "a guess, made by putting other elements into another crystal's structure, with its cell estimated from like compounds, by learned potentials and a fit to DFT's volumes"}, "ground_state": {"method": "r²SCAN+U", "program": "our DFT code", "energy_above_hull_meV_per_atom": 0, "magnetic_order": "ferromagnetic", "kind_of_order_is_decided_in_this_method": false}, "notes_on_the_results": {"notes": ["The remaining notes are on the crystal's structure and ground state.", "The crystal's relaxation began in space group P-3m1 with 14 atoms in the primitive cell, and didn't keep that symmetry.", "The magnetic order is undecided, since the lowest states are too close to rank with confidence.", "The gap depends on the order: in r²SCAN+U and on the same k-points, another state, with opposed spins and no net moment, has a gap that is 0.07 eV wider."]}, "run_times": {"this_property": ["Our DFT code, r²SCAN+U single point with Bader charges (14 atoms, 240 k-points, spin-polarised): 47 s on 16 vCPUs (Intel Xeon)."]}}